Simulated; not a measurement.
{"film": "amorphous In–Ga–Zn oxide (In:Ga:Zn = 2:2:1)", "defect": "one added H", "method": "Plane-wave PAW DFT in VASP 6.6.1, with the potentials In_d, Ga_d_GW, Zn, O and H, at 450 eV, in a periodic amorphous cell of about 72 metal atoms, made self-consistent at the one k-point (¼, ¼, ¼). Each run begins with a rough one in PBEsol, which in a charged cell gives a BRMIX warning, as it starts from neutral atoms. Every run is a single point at a structure that r²SCAN relaxed in our DFT code, in a cell that a learned potential had quenched. A defect's structure is a minimum from a search about one site. It needn't be the lowest there, nor its charge the stable one. The cell has one defect for about 100 O, and a uniform background cancels any charge. Its O are matched to the perfect film's by the least movement, which also names any vacant site, and a distance from the defect is from the nearest of that site and its H. The O K edge is the absorption of X-rays by one O's 1s electron, in the dipole approximation, as the mean of three polarisations. The cell is made self-consistent, without spin, with a whole 1s electron or half of one taken from that O and from the cell, in the meta-GGA r²SCAN or LAK. With that density held, the empty levels are found at four special k-points. A line's energy is its level, plus the cost in total energy of the whole hole in the same functional, plus one constant for each method, which puts crystalline ZnO's highest peak at 537.6 eV, the median of seven published spectra, which span 1.1 eV. Lines are Gaussians, 1 eV wide at half height, and there are no vibrations or excitations of a second electron. Everything is for 528 to 548 eV. The edge is where the cross-section first reaches 0.25 Mb, the mean energy is weighted by it, and a peak is a maximum that stands out by 3% of the highest. An initial-state shift is the depth of r²SCAN's 1s level with no hole, less the mean in the perfect cell. For that, the levels of the half of the atoms that lie furthest from the defect are aligned with the perfect cell's. The O is the hydroxyl's, or at a vacancy the one within 4 Å whose level the vacancy changes most, up or down. It's compared with the O at the same site of the perfect film. A film's spectrum would be the mean over all its O. The initial-state shifts aren't corrected for the charged defect's periodic images or background. In, Ga and Zn count as bonded to O within 2.65, 2.35 and 2.5 Å, and to H within 2.45, 2.2 and 2.25, and H to O within 1.3.", "film's_making": "The film is modelled by 8 cubic, periodic and stoichiometric cells of 168 atoms, with no surface and no hydrogen of their own. A learned potential cooled each from a melt, at 10 K/ps from 1,900 to 700 K, at no pressure. r²SCAN relaxed the cells to zero pressure, though a cube keeps a shear stress of about 1 GPa, and aged them: it put a vacancy (neutral, and +2) or a proton at each O, or a hydride beside each metal atom, relaxed, undid that and relaxed again, and kept any form that was over 0.04 eV lower with no O–O or metal–metal bond. A wider search can still find lower ones. A sputtered or ALD film isn't made so, and its structure may differ.", "known_errors": "At three sites in r²SCAN with a whole hole, a 3×3×3 mesh in place of the four k-points changed the cross-section by 1% on average, and moved the edge and peaks by at most 0.1 eV, though a faint peak can come or go. No larger cell was tried, and no second code has repeated a spectrum.", "lab_check": "Six measured peaks of crystalline β-Ga₂O₃, In₂O₃ and Mg(OH)₂ were compared with our nearest ones. On the scale that we had fixed beforehand, from the highest peaks of ZnO and MgO, r²SCAN's with a whole hole were 1.0 eV off on average, or 30% of the peaks' spacing, which misses our bar of 15%. That matched different peaks of MgO, so after seeing the spectra we set the scale here on ZnO alone. On it the miss is 0.5 eV (15%) with a whole hole in either functional, which is no fresh test. Half a hole does as well on the oxides, but gives no separate first peak in the hydroxide. The heights weren't checked, and we found no measured spectrum of a film like these or of a defect.", "series": "O K edges: added H atoms in amorphous In–Ga–Zn oxide (In:Ga:Zn = 2:2:1)", "cell": {"name": "cell 6, site 74", "atoms_with_no_defect": "In28 Ga28 Zn14 O98", "side_Å": 13.03, "film's_density_g/cm³": 5.88}, "charge": "+1", "hydrogen_is": "a hydroxyl", "atoms_within_4_Å_of_the_defect_or_described_below,_by_their_numbers_in_this_cell,_xyz_in_Å": "H 168: 0.00 0.00 0.00; O 144: 0.78 0.07 -0.59; O 134: -1.42 -0.51 1.07; Zn 61: 0.42 -1.05 -2.19; Zn 60: -2.24 -1.49 -0.44; Ga 40: -2.18 1.11 1.29; O 74: -0.68 -2.36 -1.27; In 25: 1.76 1.92 -0.93; O 151: 1.26 -0.35 2.58; In 1: 2.61 -0.82 0.95; O 87: -1.71 2.45 0.09; O 160: 1.84 -2.61 0.27; O 109: 2.90 1.21 0.68; In 21: -0.64 -1.34 2.94; Zn 67: 1.33 1.63 2.58; O 115: -3.01 -0.21 -1.61; O 81: -1.12 1.89 2.64; O 102: 1.07 3.10 1.20; In 12: 0.06 -3.61 0.39; O 101: -0.56 -0.10 -3.60; O 105: 0.73 2.66 -2.68; O 90: -1.18 -3.12 2.04", "O": "atom 144", "is": "a hydroxyl's O", "neighbours_(and_how_many_O_each_metal_has)": "Zn at 1.99 Å (4 O), In at 2.12 Å (6 O), In at 2.55 Å (6 O); H at 0.985 Å", "from_the_defect_Å": 0.98, "in_the_perfect_film": "Zn at 1.89 Å (4 O), In at 2.03 Å (5 O), In at 2.17 Å (6 O)", "moved_from_there_Å": 0.16, "initial-state_shift_in_r²SCAN_eV": 0.68, "of_which_the_change_from_the_perfect_film_eV": 1.59, "absorption_in_the_perfect_film": {"cross-section_in_Mb_at_every_0.5_eV_from_528_eV": {"r²SCAN, whole hole": "0.00 0.00 0.00 0.01 0.03 0.10 0.22 0.38 0.54 0.66 0.76 0.76 0.62 0.51 0.54 0.68 0.88 1.02 0.93 0.74 0.61 0.57 0.56 0.48 0.45 0.45 0.41 0.41 0.43 0.44 0.43 0.39 0.35 0.35 0.34 0.34 0.35 0.35 0.33 0.34 0.36", "r²SCAN, half a hole": "0.00 0.00 0.01 0.03 0.06 0.13 0.24 0.40 0.57 0.71 0.82 0.76 0.58 0.53 0.58 0.71 0.99 1.21 1.09 0.87 0.78 0.81 0.72 0.60 0.59 0.58 0.54 0.54 0.53 0.55 0.52 0.46 0.43 0.41 0.40 0.41 0.41 0.37 0.36 0.38 0.39", "LAK, whole hole": "0.00 0.00 0.00 0.01 0.05 0.13 0.25 0.39 0.52 0.64 0.73 0.73 0.61 0.53 0.58 0.72 0.88 0.96 0.85 0.69 0.59 0.55 0.53 0.47 0.44 0.42 0.39 0.40 0.43 0.43 0.43 0.39 0.35 0.34 0.33 0.33 0.34 0.33 0.32 0.33 0.35"}, "peaks_in_eV_(and_Mb)": {"r²SCAN, whole hole": "533.2 (0.78), 536.5 (1.02), 542.7 (0.44)", "r²SCAN, half a hole": "533.1 (0.83), 536.5 (1.21)", "LAK, whole hole": "533.2 (0.75), 536.4 (0.96), 542.7 (0.44)"}, "edge_eV": {"r²SCAN, whole hole": 531.1, "r²SCAN, half a hole": 531.04, "LAK, whole hole": 531.01}, "mean_energy_eV": {"r²SCAN, whole hole": 538.34, "r²SCAN, half a hole": 538.5, "LAK, whole hole": 538.28}}, "absorption_with_the_defect": {"cross-section_in_Mb_at_every_0.5_eV_from_528_eV": {"r²SCAN, whole hole": "0.00 0.00 0.00 0.00 0.00 0.00 0.00 0.00 0.02 0.06 0.15 0.28 0.41 0.53 0.67 0.82 0.90 0.89 0.94 1.12 1.32 1.42 1.24 0.99 0.84 0.78 0.67 0.53 0.46 0.42 0.37 0.33 0.33 0.35 0.36 0.34 0.31 0.30 0.28 0.26 0.28", "r²SCAN, half a hole": "0.00 0.00 0.00 0.00 0.00 0.00 0.00 0.01 0.03 0.08 0.17 0.29 0.43 0.53 0.61 0.63 0.57 0.54 0.58 0.73 1.07 1.38 1.33 1.16 1.16 1.32 1.22 0.96 0.80 0.69 0.56 0.47 0.46 0.47 0.47 0.43 0.40 0.37 0.33 0.32 0.34", "LAK, whole hole": "0.00 0.00 0.00 0.00 0.00 0.00 0.00 0.00 0.02 0.06 0.15 0.26 0.38 0.52 0.68 0.86 0.96 0.95 0.97 1.10 1.23 1.32 1.21 0.97 0.82 0.75 0.66 0.52 0.43 0.41 0.37 0.34 0.34 0.35 0.36 0.35 0.31 0.30 0.29 0.26 0.28"}, "peaks_in_eV_(and_Mb)": {"r²SCAN, whole hole": "538.4 (1.42)", "r²SCAN, half a hole": "535.3 (0.63), 538.6 (1.40), 540.6 (1.32)", "LAK, whole hole": "538.5 (1.32)"}, "edge_eV": {"r²SCAN, whole hole": 533.4, "r²SCAN, half a hole": 533.34, "LAK, whole hole": 533.45}, "mean_energy_eV": {"r²SCAN, whole hole": 539.31, "r²SCAN, half a hole": 540.02, "LAK, whole hole": 539.3}}, "change_from_the_perfect_film_eV": {"edge": {"r²SCAN, whole hole": 2.3, "r²SCAN, half a hole": 2.3, "LAK, whole hole": 2.44}, "mean energy": {"r²SCAN, whole hole": 0.97, "r²SCAN, half a hole": 1.52, "LAK, whole hole": 1.01}}, "run_times": ["r²SCAN ground state, with core levels and field gradients, in VASP, 2 runs (168 to 169 atoms): 681 to 792 s each on 16 vCPUs (AMD EPYC, Intel Xeon).", "r²SCAN single point with a core hole, and its absorption at that density, in VASP, 2 runs (168 to 169 atoms): 2,533 to 2,587 s each on 16 vCPUs (AMD EPYC, Intel Xeon).", "r²SCAN single point with half a core hole, and its absorption at that density, in VASP, 2 runs (168 to 169 atoms): 2,423 to 3,009 s each on 16 vCPUs (AMD EPYC, Intel Xeon).", "LAK single point with a core hole, and its absorption at that density, in VASP, 2 runs (168 to 169 atoms): 1,491 to 2,404 s each on 16 vCPUs (AMD EPYC, Intel Xeon).", "LAK ground state, with core levels and field gradients, in VASP, 2 runs (168 to 169 atoms): 590 to 1,017 s each on 16 vCPUs (AMD EPYC, Intel Xeon)."]}